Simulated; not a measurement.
{"formula": "MgXe2", "space_group": "P4/nmm", "property": "band gap", "method": {"name": "HSE06, without phonons or spin–orbit coupling, but for the values that name the coupling", "program": "dft", "known_error": "In our tests HSE06 closed several narrow gaps, of up to 0.3 eV, and an optical one of 0.75 eV. A zero can also be false where the real crystal has a lower symmetry."}, "caution": "The crystal's structure or ground state is in some doubt; see the notes after the results.", "values": {"band_gap_eV": 0.0, "band_gap_with_spin_orbit_eV": 0.0}, "structure": {"origin_choice": 2, "cell": {"a": 3.944, "c": 18.958}, "sites": [["Mg", "2c", 0.25, 0.25, 0.0339], ["Xe", "2c", 0.25, 0.25, 0.4133], ["Xe", "2c", 0.25, 0.25, 0.7604]], "relaxed_in": "r²SCAN+rVV10", "starting_structure": "a calculated one from the Open Quantum Materials Database"}, "ground_state": {"method": "r²SCAN+rVV10", "program": "dft", "energy_above_hull_meV_per_atom": 306, "band_gap_eV": 0.0, "band_gap_with_spin_orbit_eV": 0.0, "magnetic_order": "none"}, "notes_on_the_results": {"notes": ["The valence and conduction bands overlap, by at least 0.41 eV.", "When HSE06 is made self-consistent with spin–orbit coupling, any gap is still under 0.05 eV.", "The remaining notes are on the crystal's structure and ground state.", "The crystal's relaxation moved far from the starting structure."]}, "run_times": {"this_property": ["HSE06 single point with band energies (6 atoms, 50 k-points, bands at 3 k-points): 24 s on 16 vCPUs (Intel Xeon).", "HSE06+SOC single point with band energies (6 atoms, 50 k-points, bands at 2 k-points): 1.8 min on 16 vCPUs (Intel Xeon).", "Together these used 35 vCPU-minutes."]}}